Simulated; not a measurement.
{"formula": "TiNi2Ru", "space_group": "P4/mmm", "property": "Bader charges", "method": {"name": "r²SCAN, with Bader's analysis of the density", "program": "our DFT code", "known_error": "In our tests on over 100 crystals, our DFT code's and VASP's mean charges of an element differed by 0.01 e in the median, and by about 0.3 e at most, in perchlorates, where our DFT code's match a calculation with all the electrons."}, "notes": ["A Bader charge is not an oxidation state: in a salt it's usually smaller, and in an alloy it also counts how the atoms share the space.", "Our own script averages the atoms' charges, and gives any maximum of the density on a bond between two like atoms of a non-metal or metalloid to those atoms.", "Electrons between the atoms, as in an electride, count as an atom's unless the density has a maximum there.", "The remaining notes are on the crystal's structure and ground state.", "r²SCAN can give a metal moments that are too large, or that the real one lacks, and can choose the wrong order."], "caution": "The crystal's structure or ground state is in some doubt; see the notes after the results.", "structure": {"cell": {"a": 3.614, "c": 3.788}, "sites": [["Ti", "1a", 0, 0, 0], ["Ni", "2e", 0, 0.5, 0.5], ["Ru", "1c", 0.5, 0.5, 0]], "relaxed_in": "r²SCAN", "starting_structure": "a calculated one from the Alexandria database"}, "values": {"mean_charges_e": {"Ti": 1.45, "Ni": -0.38, "Ru": -0.68}, "mean_basin_volumes_Å3": {"Ti": 8.8, "Ni": 12.2, "Ru": 16.2}}, "ground_state": {"method": "r²SCAN", "program": "our DFT code", "energy_above_hull_meV_per_atom": 70, "magnetic_order": "ferromagnetic"}, "notes_on_the_results": {"notes": ["The remaining notes are on the crystal's structure and ground state.", "The ground state leaves out spin–orbit coupling, which is strong on Ru, and can change or remove the moments, and with them the order and any gap."]}, "run_times": {"this_property": ["Our DFT code, r²SCAN single point with Bader charges (4 atoms, 4,056 k-points, spin-polarised): 2.4 min on 4 vCPUs (Intel Xeon)."]}}